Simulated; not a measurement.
{"formula": "NaLaTiO4", "space_group": "P4/nmm", "property": "surface energy and band edges", "of": {"face": "(1 0 2)", "termination": "Na, with O at 0.08 Å beneath it as cut"}, "method": {"name": "r²SCAN on a slab, with HSE06 for the band edges that are marked so", "program": "dft", "known_error": "In our tests on ten faces, ionisation energies were on average 0.4 eV off in HSE06 and 0.8 in r²SCAN, and up to 1.1 and 1.7 too low (MgO), and seven faces' affinities 0.3 and 0.4 eV off on average, and up to 0.9 and 1.2; the surface energy is untested."}, "notes": ["The band edges are the crystal's own, and leave out the face's states in the gap.", "The slab is bare and stoichiometric. A learned potential (PET-OMat) chose its cut and starting positions, from which r²SCAN relaxed it, with its middle held. A reconstruction may have been missed.", "The remaining notes are on the crystal's structure and ground state.", "In a wide-gap oxide of Ti, V, Nb, Ta, Mo or W, the gap in r²SCAN is typically 0 to 15% below the measured edge of absorption, by our tests."], "caution": "Some of these results are doubtful; see the notes after them.", "values": {"surface_energy_J_per_m2": 1.15, "ionisation_energy_eV": 5.42, "electron_affinity_eV": 2.39, "ionisation_energy_hse06_eV": 6.11, "electron_affinity_hse06_eV": 1.86, "gap_at_face_eV": 2.52, "filled_surface_states_above_valence_top_eV": 0.27, "empty_surface_states_below_conduction_bottom_eV": 0.24, "tensile_surface_stress_averaged_over_directions_N_per_m": 1.3, "outer_atoms_move_out_from_slab_middle_A": {"Na": -0.36}}, "structure": {"origin_choice": 2, "cell": {"a": 3.756, "c": 13.123}, "sites": [["Na", "2c", 0.25, 0.25, 0.0832], ["La", "2c", 0.25, 0.25, 0.3898], ["Ti", "2c", 0.25, 0.25, 0.777], ["O", "2c", 0.25, 0.25, 0.5709], ["O", "2c", 0.25, 0.25, 0.9094], ["O", "4f", 0.75, 0.25, 0.2593]], "relaxed_in": "r²SCAN", "starting_structure": "a calculated one from the Materials Project", "slab": {"atoms": 84, "thickness_A": 19.6, "surface_cell": {"a": 3.76, "b": 15.12, "gamma": 90.0}}}, "ground_state": {"method": "r²SCAN", "program": "dft", "energy_above_hull_meV_per_atom": 2, "magnetic_order": "none"}, "notes_on_the_results": {"notes": ["The gap at the face isn't converged with thickness: a thinner slab's is at most 2.14 eV.", "The cut breaks 17.6 Na–O (2.66 to 2.98 Å), 10.6 La–O (2.54 to 2.71 Å) and 7.0 Ti–O (1.94 to 2.70 Å) bonds per nm², for the two new faces together."]}, "run_times": {"this_property": ["The learned potential PET-OMat, first guess at the structure, which DFT may not use (14 atoms): 14 s on 4 vCPUs (AMD EPYC).", "The learned potential PET-OMat, screening and relaxations of candidate slabs, 3 runs (at most 128 atoms): from 91 s (1 face) to 5.8 min (12 faces) on 16 vCPUs (AMD EPYC), summing to 11 min.", "r²SCAN relaxation in a fixed cell (14 atoms, 25 k-points, cell with vacuum, 5 steps): 14 s on 4 vCPUs (Intel Xeon 6975P-C).", "r²SCAN relaxation in a fixed cell, 5 runs (cell with vacuum): from 9 s (28 atoms, 25 k-points, 2 steps) to 81 s (84 atoms, 10 k-points, 14 steps) on 16 vCPUs (AMD EPYC), summing to 3.1 min.", "r²SCAN single point, 8 runs: from 7 s (14 atoms, 16 k-points, cell with vacuum) to 36 s (56 atoms, 4 k-points, cell with vacuum) on 4 vCPUs, summing to 1.9 min.", "r²SCAN single point, 4 runs (12 k-points, cell with vacuum): from 11 s (42 atoms) to 51 s (84 atoms) on 16 vCPUs (AMD EPYC), summing to 1.8 min.", "r²SCAN single point with band energies, 3 runs (cell with vacuum): from 12 s (28 atoms, 36 k-points, bands at 23 k-points) to 88 s (84 atoms, 12 k-points, bands at 21 k-points) on 16 vCPUs (AMD EPYC), summing to 2.4 min.", "r²SCAN single point with band energies (14 atoms, 36 k-points, bands at 1 k-point): 7 s on 4 vCPUs (AMD EPYC).", "HSE06 single point with band energies (14 atoms, 36 k-points, bands at 2 k-points): 15 s on 16 vCPUs (AMD EPYC).", "HSE06 single point, 3 runs (cell with vacuum): from 11 s (14 atoms, 16 k-points) to 74 s (56 atoms, 4 k-points) on 16 vCPUs (AMD EPYC), summing to 2.0 min.", "Together these used 5.6 vCPU-hours.", "These runs were for 3 cuts of its faces together."]}}